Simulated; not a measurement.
{"title": "The resistivity that dilute Sn adds to Ta", "method": "Plane-wave PAW DFT in our DFT code, at 570 eV with a Fermi–Dirac smearing of 0.1 eV. In a small cell of 64 sites, r²SCAN relaxed each defect from one or more shaken starts with no symmetry, and the lowest end was searched for lower electronic and magnetic states in each functional but LAK, which is run without spin, and only where r²SCAN finds no moment. A moment that gains under 0.01 eV is dropped. That form, and up to two within 0.2 eV of it, were then relaxed with their symmetry held in a large cell of 216 sites at the crystal's own lattice, which chose between them. The resistivity is that of a lone defect in the infinite metal, to all orders in the large cell's self-consistent potential (on 4×4×4 k-points), and is averaged over its equivalent sites and orientations. One at.% is one defect for each 100 of the crystal's atoms. PBEsol, RPBE and LAK take the same structure, scaled to their own volume of the crystal. It's the cold, dilute limit, with no phonons, clusters or Kondo effect, and with no spin–orbit coupling unless that is named.", "our tests": "In our r²SCAN tests on about ten symmetric defects in six good metals, a denser mesh or a smearing of 0.04 eV changed the resistivity by at most 2%, and a cell of half the size by at most 4% (or 5% for one very weak scatterer). On 28 impurities' places, about twice as many fresh starts of the same kinds found nothing lower by more than about 0.01 eV, but other kinds of start often did. The functionals' spread is no bound on the error. Where H, B, C, N, O, F, P, S, Cl or Ar stands for a host atom, it was also searched from farther off that site. That found a lower form or pair at about one site in five, as their records say. Other guests had that search only in a few roomy hosts. About 600 of the searched sites also had a wider search in VASP, which led to a still lower form or pair at about 4% of them, so some of the rest probably have one too.", "lab check": "This method passed its lab check on elemental metals. The main method differed from the measured residual resistivities of 67 solutes and vacancies, in 12 elemental metals, by 30% on average, where our limit for passing is 35%. The 6 vacancies were off by a factor of 1.6 on average (5 too high), and the 12 solutes in cobalt by a factor of 1.6 on average (11 too low). The worst was a magnetic solute, too low by a factor of 4.9 in r²SCAN, but within a quarter in three other functionals. The main method differed from 6 less certain values, among them Ru's only two, by a factor of 2.3 on average. We found no measurement for Rh, Ir or a compound.", "host": {"formula": "Ta", "structure": "bcc", "space group": "Im-3m (229)", "a, b and c in r²SCAN, Å": [3.305, 3.305, 3.305]}, "defects": [{"defect": "Sn on the Ta site", "the added resistivity in the dilute limit, in µΩ·cm per at.%, as a mean over directions": {"r²SCAN": 6.73, "PBEsol": 6.25, "RPBE": 6.72, "LAK": 7.8}, "the methods' range, as % of their mean": 23, "that resistivity from the small cell, in r²SCAN": {"relaxed": 6.39, "with the host's atoms left on their sites": 5.41, "relaxed, with spin–orbit coupling": 6.48}, "the relaxed defect, in r²SCAN": {"nearest atoms' distances from it, Å (and those of their sites in the perfect crystal)": ["8 Ta at 2.95 (2.86)", "6 Ta at 3.31 (3.31)"], "largest move of a host atom, Å": 0.08, "swelling of the crystal at a fixed number of sites, Å³, from the stress": 3.0, "Bader charge, e": -0.83}, "search": {"starts": 1}}], "series": ["The resistivity of Sn in place of an atom in conductors for wiring", "The resistivity of foreign atoms on the Ta site of Ta"], "structures, in r²SCAN": {"crystal": {"primitive vectors, Å": [[-1.6527, 1.6527, 1.6527], [1.6527, -1.6527, 1.6527], [1.6527, 1.6527, -1.6527]], "atoms, Å": ["Ta 0 0 0"], "supercell, in primitive vectors": [[6, 0, 0], [0, 6, 0], [0, 0, 6]]}, "Sn on the Ta site": {"place in the crystal, Å": [0.0, 0.0, 0.0], "nearest atoms, from there": ["Sn 0 0 0", "Ta 1.701 1.701 -1.701", "Ta -1.701 -1.701 1.701", "Ta 1.701 -1.701 1.701", "Ta -1.701 1.701 -1.701", "Ta -1.701 1.701 1.701", "Ta 1.701 1.701 1.701", "Ta 1.701 -1.701 -1.701", "Ta -1.701 -1.701 -1.701", "Ta 3.308 0 0", "Ta -3.308 0 0", "Ta 0 3.308 0", "Ta 0 0 3.308", "Ta 0 -3.308 0", "Ta 0 0 -3.308", "Ta 0 -3.309 3.309", "Ta 0 3.309 -3.309", "Ta -3.309 0 3.309", "Ta 3.309 3.309 0", "Ta 3.309 0 3.309", "Ta -3.309 3.309 0", "Ta 0 3.309 3.309", "Ta 0 -3.309 -3.309", "Ta 3.309 0 -3.309", "Ta 3.309 -3.309 0", "Ta -3.309 0 -3.309", "Ta -3.309 -3.309 0"]}}, "run_times": ["r²SCAN relaxation of the perfect crystal in our DFT code (1 atoms): 8 s on 8 vCPUs (AMD EPYC).", "r²SCAN relaxations from several starts, without symmetry, in our DFT code (64 atoms): 1,455 s on 16 vCPUs (Intel Xeon 6975P-C).", "r²SCAN search for lower electronic states in our DFT code (64 atoms): 3,277 s on 16 vCPUs (Intel Xeon).", "PBEsol stresses of the perfect crystal, for its volume, in our DFT code (1 atoms): 8 s on 8 vCPUs (AMD EPYC).", "PBEsol search for lower electronic states in our DFT code (64 atoms): 280 s on 16 vCPUs (AMD EPYC).", "RPBE stresses of the perfect crystal, for its volume, in our DFT code (1 atoms): 8 s on 8 vCPUs (AMD EPYC).", "RPBE search for lower electronic states in our DFT code, in which at least one calculation stopped for want of memory: 552 s on 16 vCPUs (AMD EPYC).", "RPBE search for lower electronic states in our DFT code (64 atoms): 24 s on one H100.", "r²SCAN relaxation in our DFT code (216 atoms): 634 s on 16 vCPUs (Intel Xeon 6975P-C).", "r²SCAN residual resistivity in our DFT code, in which at least one calculation stopped for want of memory: 782 s on 16 vCPUs (Intel Xeon 6975P-C).", "r²SCAN residual resistivity in our DFT code (216 atoms): 34 s on one H100.", "PBEsol residual resistivity in our DFT code, in which at least one calculation stopped for want of memory: 660 s on 16 vCPUs (AMD EPYC 9755).", "PBEsol residual resistivity in our DFT code (216 atoms): 27 s on one H100.", "RPBE residual resistivity in our DFT code, in which at least one calculation stopped for want of memory: 712 s on 16 vCPUs (Intel Xeon Platinum 8488C).", "RPBE residual resistivity in our DFT code (216 atoms): 46 s on one H100.", "LAK stresses of the perfect crystal, for its volume, in our DFT code (1 atoms): 8 s on 8 vCPUs (AMD EPYC).", "LAK residual resistivity in our DFT code, in which at least one calculation stopped for want of memory: 243 s on 16 vCPUs (Intel Xeon 6975P-C).", "LAK residual resistivity in our DFT code (216 atoms): 43 s on one H100.", "r²SCAN residual resistivity in our DFT code, 2 runs (64 atoms): 191 to 193 s each on 16 vCPUs (AMD EPYC 9755, Intel Xeon 6975P-C).", "r²SCAN+SOC residual resistivity in our DFT code, in which at least one calculation stopped for want of memory: 770 s on 16 vCPUs (Intel Xeon 6975P-C).", "r²SCAN+SOC residual resistivity in our DFT code (64 atoms): 32 s on one H100.", "r²SCAN single point on the perfect supercell in our DFT code, 2 runs (64 to 216 atoms): 75 to 311 s each on 16 vCPUs (Intel Xeon, Intel Xeon 6975P-C).", "PBEsol single point on the perfect supercell in our DFT code (216 atoms): 241 s on 16 vCPUs (Intel Xeon 6975P-C).", "RPBE single point on the perfect supercell in our DFT code (216 atoms): 141 s on 16 vCPUs (AMD EPYC).", "r²SCAN stresses of the perfect crystal, for its volume, in our DFT code (1 atoms): 9 s on 8 vCPUs (AMD EPYC)."]}